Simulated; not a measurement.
{"formula": "La2Y3ScTe6", "space_group": "C2/m", "property": "band gap", "method": {"name": "HSE06, without phonons or spin–orbit coupling", "program": "dft", "known_error": "In our tests HSE06 closed several narrow gaps, of up to 0.3 eV, and an optical one of 0.75 eV. A zero can also be false where the real crystal has a lower symmetry."}, "notes": ["The calculation keeps the crystal's symmetry, so it could miss a gap that needs orbitals or charges to order, or atoms to pair."], "structure": {"cell": {"a": 19.134, "b": 4.374, "c": 8.812, "beta": 103.27}, "sites": [["La", "4i", 0.3327, 0, 0.1656], ["Y", "2a", 0, 0, 0], ["Y", "4i", 0.3263, 0, 0.6635], ["Sc", "2c", 0, 0, 0.5], ["Te", "4i", 0.16, 0, 0.5685], ["Te", "4i", 0.162, 0, 0.0933], ["Te", "4i", 0.494, 0, 0.7373]], "relaxed_in": "r²SCAN+rVV10", "starting_structure": "a calculated one from the Alexandria database"}, "values": {"band_gap_eV": 0.0, "band_gap_with_spin_orbit_eV": null}, "ground_state": {"method": "r²SCAN+rVV10", "program": "dft", "energy_above_hull_meV_per_atom": 46, "band_gap_eV": 0.0, "band_gap_with_spin_orbit_eV": 0.0, "magnetic_order": "none"}, "notes_on_the_results": {"notes": ["HSE06 with spin–orbit coupling wasn't run, since so plain a metal would have no gap with it either."]}, "run_times": {"this_property": ["HSE06 single point with band energies (12 atoms, 36 k-points, bands at 13 k-points): 43 s on 16 vCPUs (AMD EPYC)."]}}